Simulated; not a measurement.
{"formula": "AlSbO4", "space_group": "I4_1md", "property": "second-order optical susceptibility", "method": {"name": "r²SCAN perturbation theory to third order, for the electrons at low frequency with the ions held", "program": "The DFT code, with our own scripts for the figures over directions", "known_error": "In our tests on 17 crystals with gaps over 1.5 eV in r²SCAN, a main entry was typically 15% from the one measured with infrared light and at worst 3 times it, in NaNO₂, and small entries were far rougher."}, "notes": ["The response has local fields but no excitons, and keeps r²SCAN's own gap, which is about 2.4 eV on its k-mesh, though a mesh can miss the band edges.", "d is half of χ⁽²⁾, in Voigt's notation with x, y and z along a, b and c. Symmetry, and Kleinman's at low frequency, gives the entries that aren't listed, and all change sign in the inverted crystal.", "A powder's d is Kurtz and Perry's root mean square over orientations, which ignores phase matching. The largest d is a size, without its sign.", "The values leave out spin–orbit coupling.", "The remaining notes are on the crystal's structure and ground state.", "The gap in r²SCAN is typically 20 to 30% too narrow, by our tests."], "structure": {"cell": {"a": 6.418, "c": 5.952}, "sites": [["Al", "4a", 0, 0, 0], ["Sb", "4a", 0, 0, 0.4858], ["O", "8b", 0, 0.1903, 0.75], ["O", "8b", 0, 0.1986, 0.2375]], "relaxed_in": "r²SCAN", "starting_structure": "a calculated one from the Open Quantum Materials Database"}, "values": {"powder_d_pm_per_V": 0.32, "largest_d_with_pump_and_harmonic_polarised_alike_pm_per_V": 0.76, "light_polarised_for_that_d": "along c", "d_pm_per_V": {"d33": 0.76, "d31": 0.0}, "refractive_indices_for_light_polarised": {"across c": 1.895, "along c": 1.953}, "miller_ratio_pm_per_V": 0.017}, "ground_state": {"method": "r²SCAN", "program": "dft", "energy_above_hull_meV_per_atom": 0, "magnetic_order": "none"}, "notes_on_the_results": {"notes": ["Miller's ratio is the powder's d over the cube of the mean linear susceptibility. The run bounds its own numerical error at 0.01 pm/V in an entry of d."]}, "run_times": {"this_property": ["r²SCAN DFPT Raman tensors and χ⁽²⁾ with their ground state (12 atoms, 5×5×5 k-mesh, further k-points of its own for the field's response): 37 s on 16 vCPUs (AMD EPYC)."]}}